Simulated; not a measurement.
{"formula": "EuOsRhSi2", "space_group": "I-4m2", "property": "orbital make-up of the electronic states", "method": {"name": "r²SCAN, with Löwdin's projections of the states", "program": "our DFT code", "known_error": "In our tests on 61 crystals, our DFT code and VASP agreed within 0.05 eV on a centre and 1 point on a share nine times in ten, but another choice of orbitals often changes a share by 10 to 60% of itself, and typically moves a centre by 0.1 eV, or by 0.3 for an early metal's d and 0.7 for a metal's p."}, "notes": ["Our DFT code projects the states on free atoms' orbitals, made orthogonal by Löwdin's method, and our own script averages over energy, so counts and shares are approximate.", "A shell's centre is the mean energy of the middle 80% of its filled states, over all its element's atoms, and its marks are the means around their 10% and 90% points. Its count includes its share of the bonds, so a formally empty shell has one too.", "Energies are from the Fermi level, and states are counted down to −12 eV, or −17 for Eu 5d and Si 3p. A shell may have gaps between its marks, so its centre is a mean and needn't be a level. Weight in a distant band can pull a mark far out, and the centre too.", "Densities of states are of both spins, and are converged to about 5%, except beside narrow peaks and in dips. Those at the Fermi level are averaged over about 0.1 eV, so beside a steep edge they take in its tail.", "The rest of the states lies in shells that aren't named, such as most elements' outer s, or in no orbital, as between the atoms. Most metals' empty p shells aren't projected on, so their neighbours' counts and shares take in part of that weight.", "The d shell of Eu is wide enough to take in part of the neighbours' states, so its weight in the filled states and at the Fermi level can be too high.", "These states are calculated without spin–orbit coupling, which would split Eu 4f and Os 5d.", "The remaining notes are on the crystal's structure and ground state.", "r²SCAN puts Eu's filled 4f levels too high, which narrows the gap of a compound of divalent Eu or closes it, and its volume can be 5% too small. It also binds trivalent Eu too weakly, by about 0.6 eV for each Eu atom beyond its usual error, in our test against measurement.", "r²SCAN can choose the wrong magnetic order in a metal."], "values": {"filled_shells": {"Eu 5d": {"electrons_per_atom": 1.8, "centre_eV": -3.5, "lower_mark_eV": -8.9, "upper_mark_eV": -0.4}, "Eu 4f": {"electrons_per_atom": 6.7, "centre_eV": -0.42, "lower_mark_eV": -0.6, "upper_mark_eV": -0.2}, "Os 5d": {"electrons_per_atom": 7.2, "centre_eV": -2.72, "lower_mark_eV": -5.5, "upper_mark_eV": -0.9}, "Rh 4d": {"electrons_per_atom": 8.4, "centre_eV": -3.16, "lower_mark_eV": -5.4, "upper_mark_eV": -1.4}, "Si 3p": {"electrons_per_atom": 2.7, "centre_eV": -3.72, "lower_mark_eV": -6.1, "upper_mark_eV": -1.2}}, "states_at_the_fermi_level_per_eV_per_atom": 0.62, "mean_states_per_eV_per_atom_in_ranges_from_the_fermi_level": {"−1.5 to 0 eV": 1.43, "−0.3 to 0 eV": 1.53, "0 to 0.3 eV": 0.44, "0 to 1.5 eV": 0.4}, "shares_at_the_fermi_level_percent": {"Eu 4f": 43, "Os 5d": 17, "Si 3p": 13, "Eu 5d": 12, "Rh 4d": 8, "the rest": 7}, "states_at_the_fermi_level_per_eV_per_atom_of_its_element": {"Eu 5d": 0.36, "Eu 4f": 1.35, "Os 5d": 0.53, "Rh 4d": 0.25, "Si 3p": 0.2}}, "structure": {"cell": {"a": 4.153, "c": 10.015}, "sites": [["Eu", "2a", 0, 0, 0], ["Os", "2c", 0, 0.5, 0.25], ["Rh", "2d", 0, 0.5, 0.75], ["Si", "4e", 0, 0, 0.3666]], "relaxed_in": "r²SCAN", "starting_structure": "a guess, made by putting other elements into another crystal's structure, and relaxing or resizing it with learned potentials"}, "ground_state": {"method": "r²SCAN", "program": "our DFT code", "energy_above_hull_meV_per_atom": 0, "magnetic_order": "ferromagnetic"}, "notes_on_the_results": {"notes": ["Within 1.5 eV of the Fermi level the density of states, per eV and atom and averaged over about 0.1 eV, is highest (3.90) at −0.45 eV. It stays above half of that from −0.62 to −0.23 eV. Within 1.5 eV of the Fermi level it is lowest (0.31) at +0.90 eV."]}, "run_times": {"this_property": ["Our DFT code, r²SCAN single point with density of states (5 atoms, 9×9×9 k-mesh, 17×17×17 k-mesh for the density of states, spin-polarised): 57 s on 16 vCPUs (Intel Xeon)."]}}